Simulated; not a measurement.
{"formula": "Tl3LaY2Te6", "space_group": "C2/m", "property": "refractive index and optical absorption", "method": {"name": "r²SCAN+rVV10 by independent particles, moved to HSE06's gap, without excitons, local fields, phonons or spin–orbit coupling", "program": "dft", "known_error": "In our tests on 54 crystals with direct gaps over 1.2 eV, it missed the refractive index measured below the gap by 3% on average, while Abbe numbers were about a quarter too high, and absorption near the edge was often only half the measured."}, "notes": ["If p, d or f levels of Tl and Te form a band edge, spin–orbit coupling mixes them, which can brighten a weak or forbidden transition, though not one that parity forbids. r²SCAN+rVV10 misplaces the f levels of La, so the transitions from or to them are unreliable.", "The onsets share the error of HSE06's gap. In our tests on 150 semiconductors to which it gave 1 to 4 eV, HSE06 missed the measured gap by 0.3 eV on average, and was up to about 1 eV too narrow in ionic ones.", "Coordinates of k are in the reciprocal axes of the conventional cell.", "The remaining notes are on the crystal's structure and ground state.", "Without spin–orbit coupling, a narrow gap in r²SCAN+rVV10 of a compound of Sb, Te, Hg or Tl can be too wide as well as too narrow."], "caution": "Some of these results are doubtful; see the notes after them.", "values": {"refractive_index_at_long_wavelengths": 2.93, "electronic_permittivity": 8.58, "refractive_index_at_589_nm": 3.36, "refractive_index_at_589_nm_by_polarisation": {"along b": 3.34, "at 3° from a": 3.34, "nearly perpendicular to the ab plane": 3.4}, "birefringence_at_long_wavelengths": 0.054, "birefringence_at_589_nm": 0.058, "abbe_number": null, "onset_of_direct_absorption_at_1_per_μm_eV": 2.42, "onset_above_band_gap_eV": 1.31, "onset_of_direct_absorption_at_10_per_μm_eV": 2.95, "direct_absorption_at_589_nm_per_μm": 0.02, "efficiency_of_an_ideal_solar_cell_0.5_μm_thick_by_direct_absorption_percent": 5.5}, "structure": {"cell": {"a": 7.776, "b": 13.458, "c": 8.474, "beta": 107.8}, "sites": [["Tl", "2a", 0, 0, 0], ["Tl", "4g", 0, 0.337, 0], ["La", "2d", 0, 0.5, 0.5], ["Y", "4h", 0, 0.1672, 0.5], ["Te", "4i", 0.2272, 0, 0.7165], ["Te", "8j", 0.2459, 0.3276, 0.7202]], "relaxed_in": "r²SCAN+rVV10", "starting_structure": "a calculated one from the Alexandria database"}, "ground_state": {"method": "r²SCAN+rVV10", "program": "dft", "energy_above_hull_meV_per_atom": 3, "magnetic_order": "none"}, "notes_on_the_results": {"notes": ["Every transition is moved up by 0.33 eV, which makes the least direct gap 1.82 eV, as in HSE06. The band gap in HSE06 is 1.11 eV, and without phonons nothing is absorbed between the two.", "The transition across r²SCAN+rVV10's least direct gap, at the zone-boundary point k = (0, 0, 0.5), is forbidden or nearly so: its Kane energy 2|p|²/m is under 0.01 eV. The first transition at that point whose mean Kane energy is 1 eV or more lies 1.18 eV higher.", "Direct absorption that is under 1 per μm, but can still matter in a thick piece, begins at the least direct gap of 1.82 eV.", "The polarisations' onsets lie close together: their spread, from where one reaches 1 per μm to where all do, is 0.05 eV.", "Up to 9 eV, the mean ε₂, smoothed by 0.1 eV, has peaks of 13 at 3.3 eV and 18 at 4.5 eV.", "Light of 589 nm lies above the direct gap, so the index there is the real part of a complex one, which we haven't tested and which can change fast with the wavelength. The mean index rises by 0.5096 from 656 to 486 nm, for an Abbe number of 4.6, which doesn't count, since the crystal absorbs at or near those wavelengths.", "Sunlight (AM1.5G) offers 44.0 mA/cm² above the band gap of 1.11 eV, of which a film 500 nm thick on a mirror, with no reflection at its front, absorbs 7.8 by direct transitions. With only the radiative loss of a perfect absorber with that gap, a film's efficiency would be 5.5%. With so indirect a gap a real film also absorbs with a phonon's help, as silicon does, and could be far more efficient.", "Spin–orbit coupling, which is left out, narrows the least direct gap by 0.23 eV, and may move the onsets by as much. The absorption at 589 nm could then be much stronger."]}, "run_times": {"this_property": ["HSE06 single point with band energies (12 atoms, 36 k-points, bands at 4 k-points): 30 s on 32 vCPUs (Intel Xeon).", "r²SCAN+rVV10 single point with independent-particle optics (12 atoms, 100 k-points, 178 bands, k·p interpolation between the k-points): 2.6 min on 16 vCPUs (Intel Xeon).", "r²SCAN+rVV10 single point with independent-particle optics (12 atoms, 100 k-points, 1 k-point for the optics, 43 empty bands): 26 s on 16 vCPUs (Intel Xeon).", "Together these used 65 vCPU-minutes."]}}